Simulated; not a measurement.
{"material": "amorphous La₀.₈Hf₀.₂O₁.₆ on Si", "family": "amorphous insulators on silicon, germanium and other cubic channels", "design": {"channel": "Si", "host": "La", "guest": "Hf", "share": 0.2, "nitrogen": 0}, "what": "one cell of amorphous La₀.₈Hf₀.₂O₁.₆", "formula": "Hf7La28O56", "method": "Quenched from the melt with the learned potential PET-MAD, which also gave the vibrations, and relaxed with its cell in r²SCAN (our DFT code). The gap with vibrations is from one snapshot, so its difference from the gap at rest is noisy. A gap is at Γ. It passes over one filled level for every 20 anions, and up to as many empty ones that are spread over fewer than ten atoms. The optical permittivity is from r²SCAN in VASP.", "check_against_measurements": {"summary": "This method failed its check, against internal photoemission from one group on 12 channels and photoemission from seven groups on silicon. Between channels, a change in the insulator's conduction edge over the channel's valence edge was 0.68 eV off (root mean square), where 0.5 was allowed and predicting no change gives 0.70. A change of insulator was 0.69 eV off for electrons, against 0.64, and 0.87 for holes, against 0.92. Without silica, both were about twice as far off as predicting no change. Against internal photoemission, the conduction edges of insulators other than silica lay 0.5 eV too low on silicon, on average, and 0.5 eV too high on germanium. Barriers for holes were 0.7 eV too high on average, and Al₂O₃'s and HfO₂'s on silicon 0.9 to 2.3 eV too high. Nine of the alloy channels weren't compared, SiGe among them. The channel's gap, which the barrier for electrons subtracts, is unchecked, as are the density, the permittivity and the bonds.", "properties": {}}, "caveats": ["By our own rule, a cell is partly crystallised if its cations' strongest Bragg peak is over half a perfect crystal's. Glassy ones have 0.15 to 0.4 of it, and some lie between.", "The hybrid's gaps of these glasses can miss those of real films by about 2 eV either way. Silica's is 9.9 eV against a measured 8.9 (Afanas'ev and Stesmans, 2000)."], "quench_ps": 13.8, "partly_crystallised": true, "density_g_cm3": 6.723, "optical_permittivity_zz": 4.219, "gap_ev": {"r2scan": 3.935, "hse06": 4.943, "dielectric_dependent_pbe0": 5.572, "dielectric_dependent_pbe0_with_vibrations": 5.382}, "cations": {"Hf": {"anions_around": 5.571, "median_bond_angstrom": 2.072}, "La": {"anions_around": 6.786, "median_bond_angstrom": 2.477}}, "largest_force_left_ev_angstrom": 0.044, "structure_from_learned_potential": {"lattice_angstrom": [[11.39, 0.0, 0.0], [0.0, 11.39, 0.0], [0.0, 0.0, 11.39]], "sites_fractional": [["O", 0.051, 0.9718, 0.905], ["Hf", 0.9202, 0.8458, 0.8465], ["O", 0.9465, 0.0825, 0.1186], ["O", 0.2912, 0.1048, 0.8963], ["La", 0.159, 0.0571, 0.0743], ["La", 0.4158, 0.2343, 0.5938], ["O", 0.7995, 0.2524, 0.4395], ["O", 0.5395, 0.3964, 0.2722], ["La", 0.9403, 0.9488, 0.5055], ["O", 0.5933, 0.9431, 0.4035], ["La", 0.4243, 0.5693, 0.3588], ["La", 0.6688, 0.4045, 0.4424], ["O", 0.4664, 0.0441, 0.6486], ["O", 0.9166, 0.7777, 0.0158], ["La", 0.9055, 0.8955, 0.189], ["La", 0.1564, 0.0298, 0.7354], ["O", 0.1801, 0.9412, 0.5088], ["Hf", 0.0789, 0.6863, 0.0152], ["O", 0.0405, 0.1947, 0.7582], ["O", 0.3162, 0.3665, 0.97], ["O", 0.2237, 0.1787, 0.2232], ["O", 0.9069, 0.7953, 0.3699], ["Hf", 0.6591, 0.3674, 0.1411], ["O", 0.0488, 0.6961, 0.1934], ["O", 0.7793, 0.0596, 0.5681], ["La", 0.9286, 0.5626, 0.3062], ["Hf", 0.6909, 0.0941, 0.4117], ["O", 0.7894, 0.5746, 0.4529], ["O", 0.775, 0.217, 0.7763], ["La", 0.4422, 0.1967, 0.2703], ["O", 0.0107, 0.8771, 0.6915], ["La", 0.1787, 0.3759, 0.1504], ["La", 0.6547, 0.0736, 0.0632], ["O", 0.2714, 0.5812, 0.8172], ["La", 0.1517, 0.7693, 0.358], ["O", 0.5782, 0.5889, 0.804], ["O", 0.65, 0.5037, 0.0334], ["La", 0.9164, 0.2223, 0.2769], ["O", 0.7565, 0.2693, 0.0219], ["O", 0.5589, 0.206, 0.4534], ["O", 0.088, 0.2519, 0.0099], ["O", 0.2712, 0.3631, 0.6763], ["La", 0.6833, 0.3949, 0.84], ["La", 0.6597, 0.0439, 0.7352], ["O", 0.2946, 0.8647, 0.7357], ["O", 0.0438, 0.6127, 0.4783], ["O", 0.6619, 0.1716, 0.243], ["O", 0.8398, 0.0302, 0.3362], ["O", 0.7736, 0.7878, 0.6077], ["La", 0.3614, 0.5879, 0.007], ["O", 0.6951, 0.8766, 0.141], ["La", 0.1469, 0.3836, 0.8363], ["La", 0.8937, 0.5952, 0.6306], ["O", 0.536, 0.7141, 0.5731], ["O", 0.4808, 0.4305, 0.5204], ["O", 0.2798, 0.5973, 0.5422], ["O", 0.5753, 0.6763, 0.2843], ["O", 0.5379, 0.0873, 0.8963], ["O", 0.0483, 0.3955, 0.3158], ["Hf", 0.1934, 0.0835, 0.3848], ["La", 0.683, 0.7103, 0.0121], ["O", 0.2333, 0.7635, 0.0114], ["O", 0.116, 0.9597, 0.2683], ["La", 0.1617, 0.4252, 0.5055], ["La", 0.7003, 0.7623, 0.4172], ["Hf", 0.4226, 0.2293, 0.9257], ["La", 0.1736, 0.7122, 0.6944], ["O", 0.499, 0.316, 0.7916], ["La", 0.4788, 0.8614, 0.2252], ["O", 0.7947, 0.4066, 0.2474], ["O", 0.3076, 0.5301, 0.1969], ["O", 0.8018, 0.9762, 0.8813], ["La", 0.418, 0.5246, 0.6842], ["O", 0.5787, 0.8567, 0.809], ["O", 0.0328, 0.6919, 0.8377], ["La", 0.9169, 0.1583, 0.9265], ["O", 0.4461, 0.0232, 0.1105], ["O", 0.3641, 0.0259, 0.3709], ["O", 0.0257, 0.4348, 0.6594], ["O", 0.7899, 0.7108, 0.8248], ["O", 0.2732, 0.2391, 0.4477], ["Hf", 0.642, 0.7299, 0.7167], ["O", 0.7688, 0.435, 0.6556], ["La", 0.8982, 0.2595, 0.62], ["O", 0.4855, 0.7563, 0.0315], ["O", 0.3487, 0.7682, 0.3538], ["La", 0.4073, 0.9128, 0.9074], ["O", 0.1129, 0.5176, 0.0122], ["O", 0.519, 0.2604, 0.0688], ["La", 0.4053, 0.8954, 0.5324], ["O", 0.0353, 0.1417, 0.4581]]}, "structure_after_r2scan": {"lattice_angstrom": [[11.756, -0.258, -0.092], [-0.258, 11.069, -0.232], [-0.092, -0.232, 11.466]], "sites_fractional": [["O", 0.0474, 0.9732, 0.8988], ["Hf", 0.9212, 0.8417, 0.8436], ["O", 0.9535, 0.0781, 0.1219], ["O", 0.2954, 0.0931, 0.8969], ["La", 0.1599, 0.0406, 0.0707], ["La", 0.4135, 0.2233, 0.5728], ["O", 0.8015, 0.2631, 0.4403], ["O", 0.5445, 0.3969, 0.2699], ["La", 0.9439, 0.963, 0.5059], ["O", 0.5858, 0.9446, 0.3968], ["La", 0.4205, 0.5633, 0.3761], ["La", 0.6686, 0.4119, 0.4455], ["O", 0.484, 0.0434, 0.6453], ["O", 0.9164, 0.7736, 0.0099], ["La", 0.9011, 0.8914, 0.1888], ["La", 0.1535, 0.0278, 0.7354], ["O", 0.1623, 0.9532, 0.5047], ["Hf", 0.0773, 0.6903, 0.0142], ["O", 0.032, 0.1871, 0.754], ["O", 0.325, 0.3654, 0.9622], ["O", 0.2385, 0.1722, 0.2131], ["O", 0.9117, 0.7997, 0.3741], ["Hf", 0.6643, 0.373, 0.1422], ["O", 0.0409, 0.6973, 0.1901], ["O", 0.7771, 0.0714, 0.5672], ["La", 0.9294, 0.5718, 0.3195], ["Hf", 0.6908, 0.0984, 0.4123], ["O", 0.7911, 0.59, 0.4685], ["O", 0.7763, 0.2169, 0.7891], ["La", 0.4492, 0.1959, 0.2642], ["O", 0.0013, 0.8647, 0.6848], ["La", 0.1769, 0.371, 0.1573], ["La", 0.6536, 0.0697, 0.0622], ["O", 0.2711, 0.5842, 0.8162], ["La", 0.1529, 0.7793, 0.3536], ["O", 0.5808, 0.5787, 0.8003], ["O", 0.672, 0.5061, 0.0306], ["La", 0.8993, 0.2306, 0.2678], ["O", 0.7734, 0.2617, 0.0503], ["O", 0.5658, 0.2111, 0.4507], ["O", 0.0944, 0.2492, 0.0039], ["O", 0.2654, 0.3358, 0.6764], ["La", 0.6806, 0.3949, 0.8376], ["La", 0.6653, 0.0319, 0.7336], ["O", 0.2914, 0.8649, 0.7242], ["O", 0.05, 0.6187, 0.4877], ["O", 0.6645, 0.1725, 0.2446], ["O", 0.8322, 0.0276, 0.3373], ["O", 0.7483, 0.8269, 0.616], ["La", 0.3451, 0.5829, 0.0142], ["O", 0.6952, 0.8671, 0.1359], ["La", 0.1492, 0.3747, 0.8357], ["La", 0.8994, 0.5994, 0.6412], ["O", 0.5309, 0.706, 0.5681], ["O", 0.4857, 0.4287, 0.5268], ["O", 0.2822, 0.581, 0.5487], ["O", 0.5711, 0.6743, 0.3029], ["O", 0.5347, 0.0774, 0.8958], ["O", 0.0412, 0.3978, 0.3058], ["Hf", 0.1911, 0.0998, 0.3802], ["La", 0.6775, 0.713, 0.9888], ["O", 0.2196, 0.7913, 0.0209], ["O", 0.1193, 0.9631, 0.2655], ["La", 0.1496, 0.4106, 0.5047], ["La", 0.7027, 0.7739, 0.4218], ["Hf", 0.427, 0.226, 0.918], ["La", 0.1705, 0.6981, 0.6871], ["O", 0.4987, 0.3079, 0.7837], ["La", 0.4856, 0.843, 0.2203], ["O", 0.7899, 0.4218, 0.2575], ["O", 0.3093, 0.5275, 0.2044], ["O", 0.8035, 0.9671, 0.8846], ["La", 0.4115, 0.5075, 0.6944], ["O", 0.5778, 0.8403, 0.8116], ["O", 0.0335, 0.6885, 0.8371], ["La", 0.9192, 0.1555, 0.9316], ["O", 0.4604, 0.0211, 0.1267], ["O", 0.3557, 0.0584, 0.4141], ["O", 0.0264, 0.4406, 0.6697], ["O", 0.7926, 0.7004, 0.8039], ["O", 0.2721, 0.2754, 0.4215], ["Hf", 0.6384, 0.7215, 0.7054], ["O", 0.7708, 0.4347, 0.6603], ["La", 0.8895, 0.2629, 0.6275], ["O", 0.4805, 0.7473, 0.0251], ["O", 0.346, 0.7734, 0.3556], ["La", 0.4055, 0.9042, 0.8992], ["O", 0.1309, 0.5235, 0.0127], ["O", 0.5309, 0.2654, 0.0556], ["La", 0.4057, 0.8916, 0.5337], ["O", 0.0442, 0.1634, 0.4516]]}, "run_times": ["r²SCAN and HSE06 on the channel's crystal in our DFT code (8 atoms): 26 s on 16 vCPUs (Intel Xeon).", "melt, quench and vibrations of the glass with PET-MAD, 6 runs (91 atoms): 1,328 to 1,493 s each on 4 vCPUs (AMD EPYC).", "r²SCAN relaxation of the glass in our DFT code, 6 runs (91 atoms): 168 to 348 s each on 16 vCPUs (AMD EPYC, Intel Xeon).", "levels of the glass in our DFT code, once with HSE06 and twice with dielectric-dependent PBE0, 6 runs (91 atoms): 283 to 843 s each on 16 vCPUs (AMD EPYC, Intel Xeon).", "melt and quench of the insulator on the channel with PET-MAD, 10 runs (208 atoms): 910 to 2,336 s each on 16 vCPUs (AMD EPYC).", "r²SCAN relaxation of the stack in our DFT code, 10 runs (208 atoms): 133 to 487 s each on 16 vCPUs (AMD EPYC, Intel Xeon)."]}